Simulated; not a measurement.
{"guest": "As", "face": "TiSi(210)", "about": "As in place of Ti, from the face inwards. That bears on whether it gathers at the face of a growing film of TiSi, or is buried in it. The face was cut from the crystal with a = 6.52, b = 3.63, c = 4.99 Å, with Si and Ti outermost.", "method": "Plane-wave PAW DFT in VASP 6.6.1, with its usual datasets at 450 eV. rev-vdW-DF2 made the structures, from the proposals of the learned potential PET-MAD. RPBE, BEEF-vdW and r²SCAN+rVV10 are single points on those, with all lengths scaled to each one's own lattice. The face is an ideal one, in a small cell with no other defect, and energies are electronic unless they say otherwise. The slab is Ti40Si40, 10.6 Å thick with its lowest 24 atoms held, in a cell of 0.97 nm² by 24 Å. Its k-mesh is 2×2 shifted for structures and 3×4 shifted for energies, which are extrapolated from a Gaussian smearing of 0.2 eV, and have a dipole correction. The slab's runs have no spin, and each state was tested for a magnet from one start in rev-vdW-DF2. Against rev-vdW-DF2's, lengths are +1.0% in RPBE, +0.1% in BEEF-vdW, -0.2% in r²SCAN+rVV10. The guest is counted from AsH3 less 3/2 H2, in the gas, and the atom that it replaces from solid Ti, which needn't be in equilibrium with this compound.", "search": "One Ti atom was replaced in each of 4 of its planes. At each site, PET-MAD relaxed 32 starts up to 1.5 Å off the site, and DFT the lowest one or two that stayed within 2.4 Å of it and left the other atoms on theirs. Any structure in which whole planes of the film had slid was set aside, even if lower, since these values are for the unfaulted film. The guest may be lower between the atoms, on top of the face, or where a neighbour has filled the site, none of which is sought here, and nor is any barrier.", "known_errors": ["Our check against measurements, mostly quoted ones, had only lone atoms in pure metals, with no halogen and only two on a lattice site. It added the interstitials' zero-point energies. For the deepest H's energy against the enthalpy of solution in the bulk, in 14 cases (H), rev-vdW-DF2 was off by a mean 0.11 eV (24% of their mean size), and by 21% in the changes between them, which met our mark. The first figure is 42% in RPBE, 52% in BEEF-vdW and 23% in r²SCAN+rVV10. For the face's state against the deepest, beside the enthalpy of segregation, in 15 cases (C, S, Si and H), rev-vdW-DF2 was off by a mean 0.29 eV (23% of their mean size), and by 56% in the changes between them, which missed our mark. The first figure is 25% in RPBE, 25% in BEEF-vdW and 30% in r²SCAN+rVV10. Those on a lattice site were off by 0.70 eV (50%) and 0.75 eV (79%), against measurements that we had marked beforehand as weak.", "In random samples, the differences between a case's states and tops moved by a mean 0.01 eV (1% of their mean size) and at most 0.10 eV, in 174 cases, with two more k-points each way in rev-vdW-DF2. Lone atoms' formation energies then moved by a mean 0.01 eV (1% of their mean size) and at most 0.14 eV, in 171 cases. The Bader charges' grid wasn't tested.", "Our DFT code, a second code with its own datasets, differed on the energies between states and tops by a mean 0.02 eV (1% of their mean size) and at most 0.14 eV, in 122 cases, and in r²SCAN+rVV10 by a mean 0.02 eV (1% of their mean size) and at most 0.15 eV, in 122 cases. It didn't repeat the formation energies.", "On lattice sites, a larger slab moved those differences in rev-vdW-DF2 by a mean 0.11 eV (13% of their mean size) and at most 0.53 eV, in 18 cases, and the formation energies by a mean 0.09 eV (5% of their mean size) and at most 0.59 eV, in 20 cases.", "Between the atoms, a larger slab moved those differences in rev-vdW-DF2 by a mean 0.08 eV (4% of their mean size) and at most 0.37 eV, in 9 cases, and the formation energies by a mean 0.05 eV (4% of their mean size) and at most 0.20 eV, in 9 cases.", "With three times the starts, on the same potential, 1 of 119 states and 1 of 15 tops were new or over 0.05 eV lower."], "sites": [{"site_under_the_outermost_atoms_Å": 0.4, "the_guest_lies": "in the site", "formation_energy_eV": {"rev-vdW-DF2": 1.05, "RPBE": 1.54, "BEEF-vdW": 1.26, "r²SCAN+rVV10": 1.53, "range": "0.49 eV, 36% of their mean size", "signs": "agree"}, "energy_over_that_at_5.1_Å_eV": {"rev-vdW-DF2": -1.99, "RPBE": -1.92, "BEEF-vdW": -2.0, "r²SCAN+rVV10": -2.13, "range": "0.21 eV, 10% of their mean size", "signs": "agree"}, "in_rev-vdW-DF2": {"move_off_the_site_Å": 0.57, "height_over_the_clean_face's_outermost_atoms_Å": -0.39, "nearest_neighbours_Å": {"Si": [2.4, 2.57, 2.66, 2.84], "Ti": [2.7, 2.91]}, "bader_charge_e": -0.53, "largest_move_of_a_film_atom_Å": 0.23, "it_and_its_neighbours_Å": "As 0.00 0.00 -0.39; Si -1.23 2.04 -0.75; Si -1.16 -2.26 -0.01; Si 1.47 -0.84 -2.45; Ti -2.66 -0.18 -0.82; Si 1.20 -2.56 -0.71; Ti -0.25 1.00 -3.11"}}, {"site_under_the_outermost_atoms_Å": 0.8, "the_guest_lies": "beside or over the vacancy, rather than in it", "formation_energy_eV": {"rev-vdW-DF2": 1.52, "RPBE": 1.94, "BEEF-vdW": 1.64, "r²SCAN+rVV10": 1.91, "range": "0.42 eV, 24% of their mean size", "signs": "agree"}, "energy_over_that_at_5.1_Å_eV": {"rev-vdW-DF2": -1.52, "RPBE": -1.51, "BEEF-vdW": -1.62, "r²SCAN+rVV10": -1.74, "range": "0.23 eV, 14% of their mean size", "signs": "agree"}, "in_rev-vdW-DF2": {"move_off_the_site_Å": 2.11, "height_over_the_clean_face's_outermost_atoms_Å": 0.96, "nearest_neighbours_Å": {"Si": [2.48, 2.58], "Ti": [2.53]}, "bader_charge_e": -0.51, "largest_move_of_a_film_atom_Å": 0.17, "it_and_its_neighbours_Å": "As 0.00 0.00 0.96; Si -1.76 -0.19 -0.78; Ti -0.18 -2.15 -0.36; Si 2.15 -1.07 0.03"}}, {"site_under_the_outermost_atoms_Å": 3.1, "the_guest_lies": "beside or over the vacancy, rather than in it", "formation_energy_eV": {"rev-vdW-DF2": 2.42, "RPBE": 2.93, "BEEF-vdW": 2.73, "r²SCAN+rVV10": 3.0, "range": "0.58 eV, 21% of their mean size", "signs": "agree"}, "energy_over_that_at_5.1_Å_eV": {"rev-vdW-DF2": -0.62, "RPBE": -0.53, "BEEF-vdW": -0.54, "r²SCAN+rVV10": -0.66, "range": "0.13 eV, 22% of their mean size", "signs": "agree"}, "in_rev-vdW-DF2": {"move_off_the_site_Å": 1.03, "height_over_the_clean_face's_outermost_atoms_Å": -2.26, "nearest_neighbours_Å": {"Si": [2.45, 2.6, 2.65, 2.89], "Ti": [2.5, 2.65, 2.78]}, "bader_charge_e": -0.75, "largest_move_of_a_film_atom_Å": 0.8, "it_and_its_neighbours_Å": "As 0.00 0.00 -2.26; Si -1.95 -0.94 -3.41; Ti -0.02 1.61 -0.35; Si 0.63 -0.82 0.13; Si 2.07 -1.63 -2.56; Ti -2.02 -0.88 -0.77; Ti -0.27 -2.74 -2.64; Si -0.22 2.87 -2.55"}}, {"site_under_the_outermost_atoms_Å": 5.1, "the_guest_lies": "in the site", "formation_energy_eV": {"rev-vdW-DF2": 3.04, "RPBE": 3.46, "BEEF-vdW": 3.27, "r²SCAN+rVV10": 3.66, "range": "0.62 eV, 18% of their mean size", "signs": "agree"}, "in_rev-vdW-DF2": {"move_off_the_site_Å": 0.57, "height_over_the_clean_face's_outermost_atoms_Å": -5.42, "nearest_neighbours_Å": {"Si": [2.32, 2.6, 2.62], "Ti": [2.76, 2.77]}, "bader_charge_e": -0.55, "largest_move_of_a_film_atom_Å": 0.27, "it_and_its_neighbours_Å": "As 0.00 0.00 -5.42; Si -1.37 1.83 -5.81; Si 1.31 -1.07 -7.40; Si -1.13 -2.31 -4.90; Ti -0.34 0.81 -8.04; Ti -2.73 -0.41 -5.61"}}], "run_times": ["rev-vdW-DF2 single points on a crystal at several volumes in VASP, 2 runs (2 to 8 atoms): 539 to 549 s each on 16 vCPUs (AMD EPYC, Intel Xeon).", "RPBE single points on a crystal at several volumes in VASP, 2 runs (2 to 8 atoms): 63 to 211 s each on 16 vCPUs (AMD EPYC, Intel Xeon).", "BEEF-vdW single points on a crystal at several volumes in VASP, 2 runs (2 to 8 atoms): 542 to 566 s each on 16 vCPUs (AMD EPYC, Intel Xeon).", "r²SCAN+rVV10 single points on a crystal at several volumes in VASP, 2 runs (2 to 8 atoms): 160 to 863 s each on 16 vCPUs (AMD EPYC).", "a search with the learned potential PET-MAD, 5 runs (80 atoms): 74 to 98 s each on 16 vCPUs (AMD EPYC, Intel Xeon).", "rev-vdW-DF2 relaxation of a slab in VASP, with the learned potential PET-MAD choosing the steps, 8 runs (80 atoms): 752 to 1,708 s each on 16 vCPUs (AMD EPYC, Intel Xeon).", "rev-vdW-DF2 single point on a slab in VASP, with Bader's charges by critic2, 6 runs (80 atoms): 1,091 to 4,116 s each on 16 vCPUs (AMD EPYC, Intel Xeon).", "RPBE, BEEF-vdW and r²SCAN+rVV10 single points on a slab in VASP, 5 runs (80 atoms): 5,214 to 6,242 s each on 16 vCPUs (AMD EPYC, Intel Xeon).", "rev-vdW-DF2 test for spin in VASP, 5 runs (80 atoms): 1,394 to 2,615 s each on 16 vCPUs (AMD EPYC, Intel Xeon).", "rev-vdW-DF2 relaxation of a molecule, and its single points in four functionals, in VASP, 2 runs (2 to 4 atoms): 132 to 254 s each on 16 vCPUs (AMD EPYC)."]}